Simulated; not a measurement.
{"formula": "SrZnBi2", "space_group": "I4/mmm", "property": "phonon spectrum", "method": {"name": "harmonic phonons by finite displacements in r²SCAN+rVV10", "program": "Our DFT code for the forces and phonopy 4.13 for the interpolation, with our own scripts for the force constants and sums", "known_error": "In our tests of r²SCAN, 11 of 136 crystals with a measured structure had an imaginary mode, and in 7 crystals whose lowest mode was at 20i to 73i cm⁻¹, VASP's lay within 9 cm⁻¹ of it."}, "notes": ["The force constants are from frozen waves at 10 distinct wavevectors, on a superlattice that is at least 12 Å across.", "The electrons are smeared by 0.15 eV, which weakens any anomaly that comes from the Fermi surface.", "The zone's boundary is listed only where a wave doubles the cell.", "In a metal an imaginary mode can depend on the functional: in our test on a compound without moments, one of about 70i cm⁻¹ in r²SCAN was a real 75 in PBEsol.", "The k-points can move a metal's low modes far: in our tests a denser mesh raised one by half in one metal, and made a large imaginary one real in another.", "The dispersion's lines are in the reciprocal axes of the conventional cell, and run from Γ up to the wave that doubles the primitive cell. A point with * is interpolated, which is least sure for the lowest branches, and can make a real mode imaginary.", "A negative frequency is an imaginary one.", "Wavevectors q are in the reciprocal axes of the conventional cell.", "The vibrations are calculated without spin–orbit coupling, which can shift them with such heavy atoms."], "caution": "Some of these results are doubtful; see the notes after them.", "values": {"has_imaginary_modes": true, "most_imaginary_frequency_cm-1": -25, "most_imaginary_at": "Γ", "highest_frequency_cm-1": 166, "optical_frequencies_at_gamma_cm-1": [-25, -25, 37, 37, 41, 41, 45, 49, 88, 91, 91, 93, 93, 110, 110, 112, 114, 119, 127, 127, 166], "frequencies_at_zone_boundary_cm-1": {"q = (0, 0, 1)": [-24, -24, 21, 21, 24, 24, 31, 32, 47, 47, 48, 88, 89, 89, 91, 95, 95, 109, 109, 119, 128, 128, 129, 166], "q = (1/2, 1/2, 0)": [16, 43, 47, 48, 48, 48, 49, 55, 59, 75, 79, 79, 89, 89, 94, 105, 106, 108, 122, 122, 133, 133, 142, 143], "q = (1/2, 0, 1/2)": [25, 31, 49, 51, 51, 60, 73, 80, 81, 82, 85, 88, 91, 102, 103, 107, 114, 115, 115, 117, 122, 124, 148, 149]}, "dispersion_cm-1": {"(ζ, 0, 0)": {"ζ = 0": [-25, -25, 0, 0, 0, 37, 37, 41, 41, 45, 49, 88, 91, 91, 93, 93, 110, 110, 112, 114, 119, 127, 127, 166], "ζ = 1/4*": [20, 34, 37, 43, 48, 54, 58, 60, 68, 69, 70, 75, 91, 99, 103, 106, 107, 109, 110, 114, 123, 130, 133, 154], "ζ = 1/2": [25, 32, 47, 51, 51, 61, 72, 80, 81, 84, 85, 89, 91, 102, 103, 107, 115, 115, 115, 116, 122, 124, 148, 149], "ζ = 3/4*": [20, 23, 36, 46, 53, 54, 58, 58, 68, 69, 69, 76, 94, 95, 96, 107, 107, 109, 110, 120, 123, 129, 132, 154], "ζ = 1": [-24, -24, 21, 21, 24, 24, 31, 32, 47, 47, 48, 88, 89, 89, 91, 95, 95, 109, 109, 119, 128, 128, 129, 166]}, "(ζ, ζ, 0)": {"ζ = 0": [-25, -25, 0, 0, 0, 37, 37, 41, 41, 45, 49, 88, 91, 91, 93, 93, 110, 110, 112, 114, 119, 127, 127, 166], "ζ = 1/8*": [18, 20, 36, 38, 38, 41, 44, 55, 57, 57, 60, 78, 94, 95, 96, 103, 106, 109, 110, 119, 122, 126, 130, 158], "ζ = 1/4": [26, 33, 39, 43, 46, 50, 64, 66, 70, 78, 84, 85, 96, 97, 99, 103, 104, 108, 114, 123, 127, 130, 135, 145], "ζ = 3/8*": [33, 36, 38, 48, 49, 50, 57, 66, 69, 74, 82, 89, 91, 95, 95, 104, 106, 109, 117, 121, 130, 131, 142, 142], "ζ = 1/2": [16, 43, 47, 48, 48, 48, 49, 55, 59, 75, 79, 79, 89, 89, 94, 105, 106, 108, 122, 122, 133, 133, 142, 143]}, "(0, 0, ζ)": {"ζ = 0": [-25, -25, 0, 0, 0, 37, 37, 41, 41, 45, 49, 88, 91, 91, 93, 93, 110, 110, 112, 114, 119, 127, 127, 166], "ζ = 1/4*": [-25, -25, 6, 6, 9, 35, 35, 43, 43, 44, 49, 88, 91, 91, 93, 93, 104, 110, 110, 119, 120, 128, 128, 166], "ζ = 1/2": [-25, -25, 11, 11, 17, 32, 32, 42, 45, 45, 49, 88, 90, 90, 94, 94, 97, 109, 109, 119, 125, 128, 128, 166], "ζ = 3/4*": [-24, -24, 17, 17, 25, 27, 27, 38, 46, 46, 48, 88, 89, 89, 92, 95, 95, 109, 109, 119, 128, 128, 128, 166], "ζ = 1": [-24, -24, 21, 21, 24, 24, 31, 32, 47, 47, 48, 88, 89, 89, 91, 95, 95, 109, 109, 119, 128, 128, 129, 166]}}, "density_of_states": {"bin_width_cm-1": 10, "percent_of_modes": [0, 1, 5, 6, 9, 9, 6, 8, 7, 9, 14, 8, 9, 3, 5, 1, 0], "percent_imaginary": 0.2}, "mean_frequency_cm-1": null, "zero_point_energy_meV_per_atom": null, "vibrational_entropy_J_per_K_mol_atoms": null, "isochoric_heat_capacity_J_per_K_mol_atoms": null}, "structure": {"cell": {"a": 4.539, "c": 22.73}, "sites": [["Sr", "4e", 0, 0, 0.1188], ["Zn", "4d", 0, 0.5, 0.25], ["Bi", "4c", 0, 0.5, 0], ["Bi", "4e", 0, 0, 0.3258]], "relaxed_in": "r²SCAN+rVV10", "starting_structure": "a calculated one from the Materials Project"}, "ground_state": {"method": "r²SCAN+rVV10", "program": "our DFT code", "energy_above_hull_meV_per_atom": 18, "magnetic_order": "none"}, "notes_on_the_results": {"notes": ["The imaginary modes weren't calculated again with more k-points, although too few can make one where the bands are steep.", "There are imaginary modes at 3 of the 10 wavevectors that were calculated. The lowest calculated mode is 25i cm⁻¹ at Γ. It has 98% of its kinetic energy on Bi, and moves the atoms mostly perpendicular to c. Bi moves furthest. So the crystal, as calculated, would distort at 0 K, unless zero-point motion prevents it. Heat can make such a structure stable, which harmonic phonons can't show.", "The sums over the modes don't count as values, since they need every mode to be real. With every imaginary mode, which is 0.2% of all, taken as a real one of the same size, the sums over the zone give a mean frequency of 86 cm⁻¹, a zero-point energy of 15.9 meV per atom, and at 298 K an entropy of 49.9 and a heat capacity of 24.5 J/(K·mol of atoms).", "It's calculated as a metal, without LO–TO splitting, so if the real crystal has a gap, the top of each band of modes may be too low.", "The remaining notes are on the crystal's structure and ground state.", "Spin–orbit coupling takes the ground state's density of states at the Fermi level from 0.16 to 0.19 per eV per atom."]}, "run_times": {"this_property": ["Our DFT code, r²SCAN+rVV10 single point (8 atoms, 512 k-points): 33 s on 4 vCPUs (Intel Xeon).", "Our DFT code, r²SCAN+rVV10 single point, 49 runs: from 22 s (8 atoms, 512 k-points) to 6.5 min (32 atoms, 128 k-points) on 16 vCPUs, summing to 1.9 h.", "phonopy, phonon spectrum and thermal properties from given force constants (8 atoms): 2 s on 4 vCPUs (AMD EPYC).", "phonopy, phonon density of states from given force constants (8 atoms): 2 s on 4 vCPUs (AMD EPYC).", "phonopy, phonon dispersion from given force constants (8 atoms): 2 s on 4 vCPUs (AMD EPYC).", "Together these used 30 vCPU-hours."]}}